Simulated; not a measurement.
{"formula": "AgGaAl5", "space_group": "P4/mmm", "property": "optical response and colour of a metal", "method": {"name": "r²SCAN", "program": "dft", "known_error": "In our tests on 21 metals, its reflectance near 633 nm missed the measured one by 4 percentage points in the median, but by 19 to 28 in copper, TiN and AuAl₂, and in an earlier test by 38 in VN."}, "notes": ["The spectrum is that of independent particles, without local fields or spin–orbit coupling. The free electrons' damping isn't calculated, but taken as 0.1 eV. The transitions between bands are smeared by 0.1 eV, and their lifetimes, which would smooth peaks and dips, are left out.", "A reflectance is a flat surface's at normal incidence, and the colour is that of its mirror reflection in daylight. They and ε are means over polarisations. The film is free-standing and has that mean ε, and the sunlight is AM1.5G. The sphere is far smaller than the wavelength, and a value for a range is a mean over photon energy. The dip is the lowest clear local minimum from 390 to 750 nm, and its place is only rough.", "The lowest plasmon is taken as the first energy at which ε₁ rises through zero with an ε₂ under 2, or under 5 if that zero is sharp. The strongest peak of energy loss can lie far higher. Over 8 eV ε₁ often grazes zero, so the plasmon can be many eV wide, and another zero could have counted. Its energy hasn't been tested against measurement."], "structure": {"cell": {"a": 3.951, "c": 7.846}, "sites": [["Ag", "1a", 0, 0, 0], ["Ga", "1b", 0, 0, 0.5], ["Al", "1d", 0.5, 0.5, 0.5], ["Al", "4i", 0, 0.5, 0.2336]], "relaxed_in": "r²SCAN", "starting_structure": "a calculated one from the Alexandria database"}, "values": {"unscreened_plasma_energy_of_free_electrons_eV": 9.21, "least_unscreened_plasma_energy_over_polarisations_eV": 7.86, "polarisation_of_plasmon_and_onset": "across c", "lowest_plasmon_eV": 14.47, "interband_onset_eV": null, "reflectance_percent": {"450 nm": 83, "550 nm": 82, "633 nm": 80, "650 nm": 80}, "permittivity_at_633_nm": {"ε1": -32, "ε2": 33}, "dip_in_reflectance": {"wavelength_nm": 720, "reflectance_percent": 78}, "interband_ε2": {"0.5 eV": 132, "0.75 eV": 80, "1 eV": 43, "1.25 eV": 33, "1.5 eV": 26, "2 eV": 31, "3 eV": 9.7, "5 eV": 1.9}, "plasmonic_quality_−ε1/ε2_at_633_nm": 0.98, "colour_CIELAB": {"L*": 93, "a*": -1, "b*": -1, "C*": 1}, "sunlight_absorbed_by_an_opaque_piece_percent": 15, "daylight_through_a_10_nm_film_percent": 10, "width_of_hyperbolic_range_eV": 0.0, "absorption_of_a_small_sphere_in_water_um2_per_um3": {"400 to 700 nm": 5.2, "700 to 1350 nm": 1.6}, "mean_interband_ε2_from_800_to_2500_nm": 57}, "ground_state": {"method": "r²SCAN", "program": "dft", "energy_above_hull_meV_per_atom": 108, "magnetic_order": "none"}, "notes_on_the_results": {"notes": ["The free electrons' plasma energy is 9.21 eV (9.8 across c and 7.9 along c). The plasmon is given for light polarised across c, where the crystal conducts best. With the transitions between bands, the lowest plasmon lies at 14.47 eV, where that polarisation's ε₁ rises through zero and ε₂, with the free electrons' part, is 0.37.", "Up to 8 eV, the mean ε₂ of the transitions between bands has a local peak of 35 at 1.8 eV. For light polarised across c, the ε₂ of the transitions between bands is already over 1 at 0.3 eV, the lowest energy that is looked at, so no onset is given. A clear window, in which it stays under 1 just above the plasmon, is looked for only where the plasmon lies under 5 eV.", "At 633 nm, depending on the polarisation, it reflects 83% across c and 75% along c, a contrast of 8 points.", "The absorption of a small sphere of it in water has no strong, clear peak between 0.5 and 5 eV, but rises to 52 μm² per μm³ by 5 eV. The sphere's plasmon needs ε₁ near −3.5 and a small ε₂."]}, "run_times": {"this_property": ["r²SCAN single point with independent-particle optics (7 atoms, 486 k-points, 63 bands, k·p interpolation between the k-points): 43 s on 4 vCPUs (Intel Xeon)."]}}